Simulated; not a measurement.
{"material": "amorphous SiO₂/largely crystalline HfO₂ with an oxide layer of 75% In and 25% Lu", "family": "dipole layers between amorphous silica and largely crystalline hafnia", "design": {"dopant": "In", "codopant": "Lu", "share": 25}, "added_cations_1e14_per_cm2": {"In": 5.44, "Lu": 1.81}, "method": "Learned potentials made this structure. NEP89 quenched the two films, and PET-MAD relaxed them, and then, with every mass set to 25 u, melted the middle of the stack at 5000 K, held it at 3200 K for 4.5 ps, cooled it to 1400 K in 9 ps and then to 100 K, and relaxed it. r²SCAN at 500 eV (PAW, Γ point, dipole correction) then relaxed it for up to 12 steps, towards 0.12 eV/Å. Atoms tagged 0 stayed where the potentials put them, and those tagged 2 moved as one body. The undoped stacks' and crystalline oxides' values were calculated beforehand in the DFT code, with the same PAW files. A threshold shift is the vacuum step of a blank, which is the same stack with a layer of HfO₂, less this stack's.", "check_against_measurements": "This method missed its check: for six elements, differences between mean shifts were 0.32 V off, where 0.25 was allowed and predicting no change gives 0.44. That supports a large change's direction, and not its size. The other quantities are unchecked. No measured shift was compared for In. No measured shift was compared for Lu.", "limits": "There is no silicon channel, gate metal or fixed charge, and the layer was put at the interface by hand. The potentials have no explicit long-range electrostatics. PET-MAD's energies favour large dipoles more than r²SCAN's do, so it probably exaggerates differences between layers. The slab's free faces can set its gap. The melt's height is fixed by an assumed volume for each oxide, which the added thickness mostly repeats.", "note": "This is one small glass. Its step scatters from glass to glass by 0.6 to 1.2 V, depending on the layer, so only the mean of many is a prediction. A state's shares are as the DFT code divides it among the atoms, and another division would give other shares.", "zero_of_the_shifts": "The blank only adds HfO₂ to HfO₂, which should shift nothing, yet its vacuum step lies 0.26 ± 0.05 V from that of the stack with no layer, for an unknown cause. So the zero of these shifts is unsure by about that much, and those from the blank were mostly more negative than the measured ones. This layer's mean shift is negative from the blank and positive from the stack with no layer, so the calculation doesn't show which way it moves a threshold.", "threshold_shift_of_all_cells_V": {"mean": -0.205, "standard_error": 0.072, "cells": 127, "mean_from_the_stack_with_no_layer": 0.057}, "r2SCAN": {"vacuum_step_hafnia_less_silica_eV": -1.216, "slab_gap_eV": 3.577, "highest_filled_state_shares": {"O": 0.96, "Si": 0.0, "Hf": 0.04, "In": 0.0, "Lu": 0.0}, "lowest_empty_state_shares": {"O": 0.56, "Si": 0.03, "Hf": 0.04, "In": 0.36, "Lu": 0.01}, "threshold_shift_V": 0.42, "largest_force_left_eV_per_angstrom": 0.105, "dopants": {"In": {"effective_coordination_number": 4.78, "oxygen_bond_angstrom": 2.119, "share_of_its_oxygens_on_Si": 0.35, "share_of_its_oxygens_on_Hf": 0.6}, "Lu": {"effective_coordination_number": 5.88, "oxygen_bond_angstrom": 2.246, "share_of_its_oxygens_on_Si": 0.31, "share_of_its_oxygens_on_Hf": 0.69}}, "Si_O_Si_bridges": 43, "oxygens_on_one_Si": 10, "O_O_bonds": 0}, "structure_from_the_learned_potentials": {"cell_angstrom": [10.5, 10.5, 29.0], "elements": "O Si O O Si O O O Si O O O Si Si O O Si O O Si Si Si O O O O O O O Si Si O O Si O Si Si O Si O O O O O O O Si O O Si O Si O Si O Si O O O Si O O O Si O O Si Si O O O O O O Hf O O Hf O Hf O Hf O O Hf O O O O O O Hf O O Hf Hf O O Hf O Hf O O O O O O Hf Hf Hf O Hf O Hf Hf O Hf O O O O Hf O O O Hf Hf O O Hf O O O Hf O O Hf O O O Hf O O O In Lu O O O In Lu O O In In O O O In O O O O In", "tags": "11101001111001111000000001101101110011010000100011111010011010010000101122212222121121212211212111112211211111222112112211221221122212111222122111111111111111111111", "positions_angstrom": [[0.319, 8.665, 12.499], [9.586, 9.75, 12.148], [5.923, 6.093, 9.175], [5.727, 4.44, 7.337], [5.998, 8.445, 10.852], [9.86, 3.636, 5.938], [4.069, 10.345, 7.676], [7.422, 7.813, 10.353], [0.626, 1.991, 12.963], [6.758, 3.738, 9.581], [5.56, 8.094, 12.392], [3.89, 1.062, 5.334], [5.192, 7.603, 6.122], [5.958, 1.044, 11.114], [0.73, 4.996, 10.109], [3.15, 5.93, 9.325], [1.524, 6.186, 9.352], [2.062, 2.992, 5.686], [9.553, 6.292, 6.096], [6.739, 4.906, 8.495], [4.602, 10.347, 6.131], [10.162, 10.208, 6.564], [0.714, 2.523, 7.874], [4.682, 3.587, 5.25], [3.867, 2.398, 7.592], [8.316, 9.31, 12.949], [2.097, 1.497, 12.363], [0.279, 1.008, 5.766], [8.939, 2.243, 9.306], [8.494, 8.663, 9.434], [3.622, 2.554, 5.973], [1.265, 7.587, 10.142], [4.989, 1.006, 12.464], [5.576, 4.84, 14.996], [6.201, 0.14, 6.299], [4.479, 6.776, 8.965], [1.631, 8.264, 11.561], [0.652, 1.191, 10.223], [4.22, 1.172, 8.618], [3.096, 1.168, 9.769], [7.399, 4.626, 5.362], [4.439, 8.884, 5.424], [8.222, 4.952, 7.809], [5.248, 6.187, 5.327], [5.499, 1.422, 9.572], [1.017, 6.368, 7.803], [5.783, 4.693, 5.745], [9.318, 7.638, 8.431], [0.291, 3.27, 12.064], [10.283, 4.653, 11.423], [2.338, 9.691, 11.242], [2.059, 0.761, 10.893], [10.112, 0.723, 12.679], [8.778, 4.847, 6.262], [6.332, 10.006, 10.887], [7.301, 9.563, 6.801], [8.658, 9.953, 6.022], [6.756, 6.583, 17.21], [2.404, 7.255, 12.525], [10.303, 7.266, 7.187], [7.262, 1.985, 11.381], [10.142, 0.188, 8.118], [4.367, 7.405, 7.492], [7.973, 3.031, 10.346], [7.586, 9.566, 8.404], [0.325, 8.695, 6.533], [10.347, 1.604, 8.885], [0.586, 2.57, 6.258], [8.766, 4.273, 10.981], [6.732, 8.081, 6.399], [9.363, 9.543, 10.513], [4.684, 8.046, 9.986], [8.814, 9.439, 21.736], [5.314, 6.716, 21.935], [1.815, 8.19, 23.321], [0.149, 5.404, 20.099], [3.556, 1.794, 23.745], [0.061, 0.354, 22.215], [5.307, 4.187, 21.739], [0.061, 5.603, 22.222], [5.92, 6.097, 13.989], [5.316, 8.19, 23.326], [10.479, 0.28, 20.053], [4.813, 3.859, 13.94], [7.062, 0.352, 22.222], [7.281, 9.292, 18.178], [7.06, 1.792, 23.75], [5.826, 1.749, 16.002], [0.064, 9.485, 23.688], [1.812, 6.716, 21.933], [6.938, 4.259, 15.69], [1.51, 3.974, 15.687], [1.811, 1.466, 21.929], [3.548, 10.362, 20.064], [8.808, 2.939, 23.326], [0.888, 6.796, 17.599], [8.113, 1.249, 17.573], [1.673, 4.831, 17.769], [8.42, 5.664, 16.324], [3.011, 2.741, 16.219], [1.809, 2.938, 23.322], [7.067, 9.486, 23.698], [10.241, 5.845, 12.449], [3.031, 2.548, 19.395], [3.564, 7.046, 23.745], [7.487, 2.923, 19.637], [3.573, 5.048, 19.975], [4.875, 3.295, 19.862], [5.429, 9.8, 19.453], [6.828, 2.864, 17.42], [0.061, 1.791, 23.746], [3.562, 5.603, 22.22], [8.813, 6.716, 21.934], [1.597, 3.976, 19.618], [8.741, 1.302, 19.46], [8.811, 1.469, 21.933], [8.88, 4.514, 19.541], [9.243, 6.574, 18.038], [3.566, 9.488, 23.696], [0.065, 7.044, 23.749], [7.11, 0.274, 20.187], [7.464, 7.431, 18.796], [5.319, 9.437, 21.74], [5.312, 1.465, 21.936], [7.333, 5.764, 20.06], [8.815, 8.19, 23.323], [7.061, 5.601, 22.223], [1.986, 10.413, 17.684], [10.468, 5.401, 15.942], [3.561, 0.352, 22.219], [7.052, 4.234, 23.7], [1.818, 9.437, 21.735], [2.929, 7.455, 17.624], [5.308, 2.94, 23.324], [5.496, 7.792, 19.338], [3.452, 0.194, 14.956], [1.593, 9.74, 19.559], [8.803, 4.189, 21.742], [7.066, 7.042, 23.75], [1.809, 4.187, 21.739], [2.876, 9.016, 16.322], [0.054, 4.234, 23.696], [3.557, 4.237, 23.697], [4.468, 5.44, 16.008], [3.781, 6.355, 13.786], [4.566, 6.164, 18.058], [2.088, 5.305, 14.408], [4.609, 9.857, 17.469], [6.306, 9.353, 14.84], [7.222, 7.82, 13.792], [0.381, 6.827, 14.116], [3.723, 8.153, 14.752], [8.536, 4.043, 17.59], [3.56, 1.334, 17.638], [6.585, 10.348, 16.543], [8.738, 6.904, 14.786], [10.278, 2.889, 19.479], [5.492, 4.187, 18.26], [4.663, 9.662, 13.569], [1.052, 8.023, 15.993], [5.39, 1.618, 18.694], [0.798, 8.061, 19.11], [0.751, 2.537, 14.49], [4.243, 2.03, 14.514]]}, "structure_after_r2SCAN": {"cell_angstrom": [10.5, 10.5, 29.0], "elements": "O Si O O Si O O O Si O O O Si Si O O Si O O Si Si Si O O O O O O O Si Si O O Si O Si Si O Si O O O O O O O Si O O Si O Si O Si O Si O O O Si O O O Si O O Si Si O O O O O O Hf O O Hf O Hf O Hf O O Hf O O O O O O Hf O O Hf Hf O O Hf O Hf O O O O O O Hf Hf Hf O Hf O Hf Hf O Hf O O O O Hf O O O Hf Hf O O Hf O O O Hf O O Hf O O O Hf O O O In Lu O O O In Lu O O In In O O O In O O O O In", "tags": "11101001111001111000000001101101110011010000100011111010011010010000101122212222121121212211212111112211211111222112112211221221122212111222122111111111111111111111", "positions_angstrom": [[0.4, 8.658, 12.443], [9.648, 9.718, 12.1], [5.925, 6.095, 9.172], [5.727, 4.44, 7.337], [6.039, 8.409, 10.794], [9.86, 3.636, 5.938], [4.069, 10.345, 7.676], [7.463, 7.777, 10.316], [0.652, 1.955, 12.93], [6.751, 3.741, 9.585], [5.628, 7.998, 12.31], [3.89, 1.062, 5.334], [5.192, 7.603, 6.122], [6.01, 1.001, 11.053], [0.767, 4.94, 10.062], [3.164, 5.907, 9.313], [1.539, 6.158, 9.334], [2.062, 2.992, 5.686], [9.553, 6.292, 6.096], [6.739, 4.906, 8.495], [4.602, 10.347, 6.131], [10.162, 10.208, 6.564], [0.714, 2.523, 7.874], [4.682, 3.587, 5.25], [3.867, 2.398, 7.592], [8.383, 9.256, 12.884], [2.128, 1.47, 12.344], [0.279, 1.008, 5.766], [8.937, 2.244, 9.276], [8.513, 8.666, 9.417], [3.622, 2.554, 5.973], [1.282, 7.56, 10.11], [5.021, 0.93, 12.377], [5.785, 4.705, 14.748], [6.201, 0.14, 6.299], [4.479, 6.776, 8.965], [1.701, 8.26, 11.5], [0.673, 1.186, 10.206], [4.22, 1.172, 8.618], [3.128, 1.247, 9.786], [7.399, 4.626, 5.362], [4.439, 8.884, 5.424], [8.222, 4.952, 7.809], [5.248, 6.187, 5.327], [5.542, 1.373, 9.519], [1.017, 6.368, 7.803], [5.783, 4.693, 5.745], [9.318, 7.638, 8.431], [0.317, 3.24, 12.037], [10.318, 4.618, 11.375], [2.387, 9.687, 11.145], [2.085, 0.762, 10.867], [10.142, 0.693, 12.642], [8.778, 4.847, 6.262], [6.394, 9.964, 10.853], [7.301, 9.563, 6.801], [8.658, 9.953, 6.022], [6.964, 6.436, 17.006], [2.503, 7.263, 12.454], [10.303, 7.266, 7.187], [7.296, 1.953, 11.344], [10.142, 0.188, 8.118], [4.367, 7.405, 7.492], [7.978, 3.027, 10.324], [7.586, 9.566, 8.404], [0.325, 8.695, 6.533], [10.347, 1.604, 8.885], [0.586, 2.57, 6.258], [8.792, 4.251, 10.958], [6.732, 8.081, 6.399], [9.406, 9.535, 10.472], [4.694, 8.061, 9.952], [9.06, 9.296, 21.494], [5.561, 6.573, 21.693], [2.062, 8.047, 23.079], [0.4, 5.273, 19.85], [3.803, 1.651, 23.503], [0.308, 0.211, 21.973], [5.554, 4.044, 21.497], [0.308, 5.46, 21.98], [6.127, 5.964, 13.753], [5.563, 8.046, 23.084], [10.713, 0.161, 19.819], [4.999, 3.742, 13.702], [7.309, 0.209, 21.98], [7.532, 9.157, 17.96], [7.307, 1.649, 23.508], [5.994, 1.622, 15.787], [0.311, 9.342, 23.446], [2.059, 6.572, 21.691], [7.144, 4.137, 15.454], [1.697, 3.9, 15.523], [2.058, 1.323, 21.687], [3.788, 10.235, 19.84], [9.055, 2.796, 23.084], [1.083, 6.667, 17.455], [8.347, 1.122, 17.328], [1.887, 4.69, 17.557], [8.619, 5.538, 16.119], [3.198, 2.65, 15.993], [2.055, 2.795, 23.08], [7.314, 9.342, 23.456], [10.297, 5.84, 12.359], [3.272, 2.41, 19.136], [3.81, 6.903, 23.503], [7.722, 2.787, 19.396], [3.823, 4.905, 19.741], [5.124, 3.157, 19.62], [5.657, 9.678, 19.23], [7.057, 2.729, 17.169], [0.307, 1.648, 23.504], [3.809, 5.46, 21.978], [9.06, 6.573, 21.692], [1.827, 3.809, 19.393], [8.969, 1.162, 19.22], [9.058, 1.326, 21.691], [9.116, 4.383, 19.299], [9.443, 6.419, 17.853], [3.813, 9.345, 23.454], [0.312, 6.9, 23.507], [7.352, 0.144, 19.951], [7.678, 7.299, 18.577], [5.566, 9.293, 21.498], [5.559, 1.322, 21.694], [7.559, 5.615, 19.829], [9.062, 8.046, 23.081], [7.308, 5.458, 21.981], [2.193, 10.324, 17.492], [10.671, 5.326, 15.762], [3.808, 0.209, 21.977], [7.298, 4.091, 23.458], [2.065, 9.294, 21.493], [3.127, 7.299, 17.452], [5.555, 2.797, 23.082], [5.718, 7.662, 19.104], [3.577, 0.092, 14.858], [1.823, 9.625, 19.35], [9.049, 4.045, 21.5], [7.313, 6.899, 23.508], [2.055, 4.044, 21.497], [3.039, 8.893, 16.186], [0.301, 4.091, 23.454], [3.804, 4.094, 23.455], [4.682, 5.324, 15.765], [3.952, 6.249, 13.639], [4.794, 6.023, 17.843], [2.249, 5.186, 14.186], [4.822, 9.71, 17.277], [6.415, 9.196, 14.71], [7.363, 7.693, 13.66], [0.573, 6.783, 14.007], [3.878, 8.011, 14.634], [8.766, 3.9, 17.352], [3.806, 1.21, 17.374], [6.816, 10.237, 16.348], [8.928, 6.873, 14.671], [10.511, 2.762, 19.238], [5.73, 4.046, 18.016], [4.772, 9.548, 13.482], [1.213, 7.929, 15.882], [5.634, 1.475, 18.46], [0.992, 7.964, 18.924], [0.773, 2.469, 14.457], [4.393, 1.93, 14.313]]}, "run_times": ["melt and quench of 2 cells with the learned potential PET-MAD, 64 runs (164 atoms): 2,206 to 5,253 s each on 4 vCPUs (AMD EPYC, Intel Xeon).", "r²SCAN relaxation, 128 runs (164 atoms): 121 to 874 s each on 16 vCPUs (AMD EPYC, Intel Xeon).", "HSE06 single point, 4 runs (164 atoms): 380 to 559 s each on 16 vCPUs (AMD EPYC)."]}